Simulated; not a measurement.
{"material": "amorphous Zr₅₇Ta₂₇Al₁₆ oxide", "nominal_atomic_percent": {"Al": 5.24, "O": 67.27, "Ta": 8.84, "Zr": 18.66}, "how_its_cells_were_made": "The learned potential PET-MAD-S 1.6 cooled 6 melts of about 100 atoms (starting temperature 4000 to 4300 K) at 89 to 96 K/ps, with its pressure corrected to DFT's, to 45% of their starting temperature, and then to 300 K in a few ps. VASP, in r²SCAN+rVV10 without spin, then relaxed each glass's atoms and volume at 0 K. Springs kept the hot anions from pairing. So fast a quench leaves more disorder than a real glass has, and the composition may really crystallise or unmix.", "cell": "Number 4 of 6. One cell's values scatter about the glass's.", "atoms_in_the_cell": {"Al": 6, "O": 67, "Ta": 8, "Zr": 19}, "structure": {"method": "A learned potential's quench, last relaxed in r²SCAN+rVV10 by our DFT code.", "cubic_cell_side_angstrom": 11.047, "positions_angstrom": {"Al": [[3.39, 5.78, 0.5], [9.26, 4.4, 1.32], [7.76, 0.6, 7.25], [9.79, 1.77, 0.79], [5.9, 8.64, 10.73], [4.59, 3.71, 2.93]], "O": [[2.04, 3.94, 8.83], [3.82, 1.17, 5.45], [8.86, 1.98, 7.3], [6.23, 10.57, 3.63], [4.15, 6.37, 10.05], [8.71, 3.92, 10.73], [0.13, 0.82, 7.45], [7.12, 9.89, 0.08], [0.47, 3.1, 4.22], [10.3, 9.19, 4.67], [2.9, 0.62, 8.19], [6.11, 4.57, 3.67], [10.99, 0.64, 1.44], [1.53, 2.79, 6.54], [0.9, 6.72, 10.12], [6.26, 0.8, 6.37], [5.03, 0.43, 9.93], [9.85, 4.59, 3.03], [5.99, 8.32, 9.03], [1.74, 9.29, 10.62], [2.18, 4.55, 0.35], [7.31, 8.69, 5.42], [9.68, 7.62, 2.56], [4.57, 5.13, 1.72], [10.37, 5.63, 0.63], [4.11, 9.0, 3.07], [2.32, 6.94, 7.82], [6.37, 3.62, 6.13], [3.27, 9.11, 8.51], [0.14, 8.94, 8.12], [8.76, 10.25, 6.77], [5.28, 6.91, 4.18], [1.95, 1.44, 10.42], [0.01, 3.05, 0.74], [4.32, 9.19, 0.19], [6.11, 6.93, 7.01], [7.9, 5.86, 5.15], [2.91, 0.02, 1.18], [6.94, 2.2, 9.04], [7.6, 2.1, 4.42], [9.96, 8.55, 0.23], [4.16, 3.62, 4.78], [1.61, 0.87, 3.37], [9.54, 4.02, 5.6], [10.41, 0.65, 4.92], [1.72, 10.07, 5.84], [4.82, 9.21, 5.97], [5.45, 2.1, 3.21], [8.84, 10.54, 2.42], [7.22, 8.06, 3.07], [2.63, 7.29, 1.15], [7.25, 10.57, 8.59], [2.95, 3.0, 2.58], [10.67, 3.02, 9.06], [0.02, 5.4, 7.55], [8.91, 7.44, 7.23], [1.13, 9.14, 2.33], [8.74, 2.52, 2.04], [8.41, 4.66, 8.1], [6.57, 1.35, 0.89], [1.94, 4.98, 5.14], [1.0, 6.1, 2.74], [6.67, 7.43, 0.68], [4.12, 5.37, 7.07], [7.79, 5.15, 2.03], [10.44, 6.45, 5.15], [8.91, 1.27, 10.39]], "Ta": [[1.49, 8.19, 9.08], [6.87, 0.65, 10.21], [2.96, 9.13, 1.63], [5.67, 2.15, 5.2], [9.38, 5.63, 6.82], [0.33, 5.14, 4.09], [5.7, 8.91, 4.3], [8.68, 3.01, 9.12]], "Zr": [[5.62, 5.47, 5.66], [4.43, 7.12, 8.28], [1.42, 2.0, 8.53], [7.3, 0.99, 2.66], [0.56, 4.57, 10.37], [2.1, 5.0, 7.13], [11.0, 10.65, 3.21], [6.22, 6.28, 2.32], [3.23, 10.78, 10.09], [8.4, 8.81, 1.33], [1.72, 1.77, 1.42], [0.27, 7.36, 1.17], [3.39, 10.54, 6.58], [2.4, 2.49, 4.54], [7.35, 8.69, 7.46], [10.76, 10.1, 6.49], [8.12, 4.06, 3.97], [8.92, 7.75, 4.42], [10.54, 2.25, 6.01]]}}, "density": {"method": "The volume that VASP's r²SCAN+rVV10 gave after the learned potential's quench.", "known_error": "It was 4% from the measured density (root mean square) in 45 oxide glasses and dense films.", "g_per_cm3": 5.44}, "thermal_conductivity": {"method": "Calculated by the harmonic theory of Allen and Feldman, in r²SCAN+rVV10 without spin, by our plane-wave PAW DFT code. That relaxed the cell's atoms again at its volume, to 0.003 eV/Å, and found its force constants by perturbation theory, at 500 eV and Γ. They were interpolated to 4×4×4 wavevectors, with the long-ranged forces of the Born charges. A mode's diffusivity sums its couplings to the others by the heat flux, and we gave that sum's delta function a Gaussian's standard deviation of 1.2 meV, which is four spacings of the lower half of the modes. The modes have Bose–Einstein statistics, and the structure is frozen at every temperature. Anharmonicity, the long free paths of sound waves, any electrons' heat and a film's interfaces are left out.", "known_error": "It usually reads low, and it failed its check on films. For about 55 bulk oxide glasses at room temperature, it gave a median 0.8 of the measured value, and 0.65 to 1.1 for eight in ten. About a quarter of those were measured as diffusivities, which we multiplied by our own heat capacities. For 19 oxide and nitride films the median was 0.8 too, but that range was 0.5 to 1.6, and it predicted the changes between one laboratory's films no better than assuming none. In–Zn and In–Ga–Zn oxides read 0.45 to 0.75, and no oxide of Hf or Zr could be checked. Other temperatures are nearly unchecked, and the cold values can be much lower still, as Si₃N₄'s was at 100 K.", "at_300_k_w_per_m_k": 0.815, "along_x_y_and_z_at_300_k_w_per_m_k": [0.816, 0.806, 0.824], "by_temperature_w_per_m_k": {"100 K": 0.394, "150 K": 0.553, "200 K": 0.67, "250 K": 0.754, "300 K": 0.815, "400 K": 0.894, "500 K": 0.94, "600 K": 0.967}}, "dielectric_response": {"method": "Perturbation theory in r²SCAN+rVV10 by our DFT code, on a shifted 2×2×2 mesh, with the ions' part from the harmonic modes at Γ. One soft mode can dominate that part in a cell.", "known_error": "These weren't themselves checked against measurements. In 356 oxide cells both constants were a median 2% above those of a method in VASP, whose static constant erred by about 25% against measured oxides. That one was 1.6 to 1.8 times too high for five of nine films with much La or Zr, and only 0.4 to 0.6 of the four highest measured constants, those of Nb₂O₅, SrTa₂O₆, LaLuO₃ and a bismuth borate.", "electronic_dielectric_constant": 4.02, "static_dielectric_constant": 16.8, "mean_born_charges_e": {"Al": 3.15, "O": -2.41, "Ta": 5.85, "Zr": 5.03}}, "run_times": ["r²SCAN+rVV10 relaxation, perturbation theory with a field and Allen–Feldman sums in our DFT code (100 atoms): 563 s on 16 vCPUs (AMD EPYC)."]}